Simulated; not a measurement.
{"formula": "EuMgH4", "space_group": "Cmc2_1", "property": "band gap and magnetic moments under pressure", "method": {"name": "r²SCAN, from cells of slightly less and more volume with the shape and atoms relaxed, at 0 K", "program": "dft", "known_error": "In our tests of r²SCAN on nine mostly stiff crystals without moments, the gap's dE/d ln V was on average 1.0 eV from the measured one and its dE/dP 7 meV per GPa, though a soft crystal's error per GPa can be many times that, and those tests say nothing of a magnet's slopes."}, "notes": ["The remaining notes are on the crystal's structure and ground state.", "r²SCAN can make the volume of a compound of divalent Eu 5% too small.", "r²SCAN puts europium's filled 4f states too high, so the real gap may be much wider than r²SCAN's.", "r²SCAN can choose the wrong magnetic order, or give one to a crystal that really has none."], "caution": "The crystal's structure or ground state is in some doubt; see the notes after the results.", "structure": {"cell": {"a": 3.863, "b": 13.105, "c": 5.542}, "sites": [["Eu", "4a", 0, 0.1516, 0], ["Mg", "4a", 0, 0.4163, 0.0505], ["H", "4a", 0, 0.068, 0.5965], ["H", "4a", 0, 0.2971, 0.2522], ["H", "4a", 0, 0.3322, 0.7725], ["H", "4a", 0, 0.4555, 0.4028]], "relaxed_in": "r²SCAN", "starting_structure": "a calculated one from the Materials Project"}, "values": {"gap_slope_with_pressure_meV_per_GPa": -41.1, "gap_slope_with_log_volume_eV": 1.7, "least_direct_gap_slope_with_log_volume_eV": 1.15, "log_moment_slope_with_log_volume": 0.01, "hydrostatic_bulk_modulus_GPa": 41.3}, "ground_state": {"method": "r²SCAN", "program": "dft", "energy_above_hull_meV_per_atom": 0, "band_gap_eV": 0.25, "magnetic_order": "ferromagnetic"}, "notes_on_the_results": {"notes": ["With 1% less and more volume (steps of 0.01 in ln V), and the shape and atoms relaxed, in the same magnetic order, the pressure changes by +0.42 and −0.41 GPa, which is a bulk modulus of 41.3 GPa. Each 1% of volume changes a by 0.16%, b by 0.43% and c by 0.41%.", "The r²SCAN gap changes by −17 meV when squeezed and by +17 meV when stretched, so dE/d ln V is 1.70 eV and dE/dP is −41.1 meV per GPa.", "The least direct gap changes by −11 meV when squeezed and by +12 meV when stretched, so its dE/d ln V is 1.15 eV and its dE/dP is −27.9 meV per GPa.", "The integral of the spin density's size, which is 1.19 μB per atom, changes by −0.01% when squeezed and by +0.01% when stretched, so d ln m/d ln V is 0.01. The net moment doesn't change.", "The remaining notes are on the crystal's structure and ground state.", "Learned potentials relaxed some other structures of this formula and put them higher, and DFT didn't calculate them, so one may still be lower."]}, "run_times": {"this_property": ["r²SCAN relaxation in a fixed cell, 8 runs (12 atoms, 320 k-points, spin-polarised): from 14 s (1 step) to 28 s (3 steps) on 16 vCPUs (AMD EPYC), summing to 2.8 min.", "r²SCAN single point with band energies, 3 runs (12 atoms, 320 k-points, spin-polarised): from 19 s (bands at 156 k-points) to 24 s (bands at 157 k-points) on 16 vCPUs (AMD EPYC), summing to 65 s.", "Together these used 62 vCPU-minutes."]}}